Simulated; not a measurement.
{"film": "amorphous In–Ga–Zn oxide (In:Ga:Zn = 2:2:1)", "defect": "one added H", "series": "Added H atoms in amorphous In–Ga–Zn oxide (In:Ga:Zn = 2:2:1), from site to site", "method": "Plane-wave PAW DFT in our DFT code, at the one k-point (¼, ¼, ¼) and at the film's own fixed lattice. r²SCAN found the structures, with the middle of a smooth cutoff at 330 eV in the searches and then at 540 eV. HSE06, DD-PBE0 and HISS are single points at those structures, at 510 eV. DD-PBE0 has 1/ε∞ = 0.278 of exact exchange, by the film's calculated ε∞, and HISS is a double range-separated hybrid. An even number of electrons was relaxed without spin, and then tested for a lower magnetic state in r²SCAN, but in the hybrids only at saddles with a narrow gap. \"HSE06, relaxed\" is no single point, but has each structure converged again in HSE06. At each charge DFT relaxed starting structures about the site, and for a full shell that stayed there a learned potential proposed more. The lowest form at the site was taken, which needn't be the lowest in the cell. Where hops were searched, it then settled, step by step, into any lower minimum that it reaches with its electrons kept, either over less than 0.2 eV or, if that minimum is no hop away, by a way no higher than its lowest hop. Values are for the settled form unless they say otherwise. H was searched throughout one sphere, of radius 3.5 Å about an O, so its forms lie at different places. At +1 it's a hydroxyl. At −1 it was searched as H⁻ on metal, and separately as a hydroxyl beside two electrons that metals trap within 4.2 Å of the H, and a level takes the lower of those in each method unless it says otherwise. That second search mostly began by drawing two metals together as the O between them made way. It had no learned potential, hops or settling, so how fast its form arises is unknown, and charge 0 wasn't started from it. A hop moves an O or H by over 1.5 Å to another site, or changes what an H is bonded to. It keeps any trapped electrons at every minimum and saddle on its way, and in r²SCAN has a barrier back of at least 0.15 eV. Its barrier is r²SCAN's highest saddle over the start, with no zero-point energy or correction for images. Where it has several, those within 0.1 eV of that one were tested too, and some lower ones, as where its prefactor is large. Its rate adds the waiting time over any of them that lengthens the wait by a quarter or more in some method. An untested one may still be the slowest. A rate is along that one way, and counts no time in any minimum but the start. A hop's end may fall further. A single hop may be undone, so these aren't the activation energies of diffusion. Climbing-image nudged elastic bands (NEBs) ran towards the likeliest neighbouring minima. A saddle was sought at each hump, and any that converged was relaxed down both sides, until saddles, or NEBs with no hump, joined the two ends, or a few rounds had run. The lowest hops found are given, with each sort of end in turn. Rates are from harmonic transition-state theory with quantum modes and no thermal expansion, times Skodje and Truhlar's tunnelling factor for a parabolic barrier. A prefactor is one saddle's rate divided by exp(−barrier/kT), so it includes the zero-point energy, which the barrier leaves out. Every method's rate has r²SCAN's prefactor, in which any other mode within 15 cm⁻¹ of zero counts as 15. The modes are the whole cell's, at the lower cutoff. Structures and charges are r²SCAN's. In, Ga and Zn count as bonded to O within 2.65, 2.35 and 2.5 Å, and to H within 2.45, 2.2 and 2.25. A bond to O is broken or made if it passes that by 0.15 Å on both sides. Coordinates are in Å from the O, the vacant site, the H or the middle of two H.", "film's_making": "The film is modelled by 8 cubic, periodic and stoichiometric cells of 168 atoms, with no surface and no hydrogen of their own. A learned potential cooled each from a melt, at 10 K/ps from 1,900 to 700 K, at no pressure. r²SCAN relaxed the cells to zero pressure, though a cube keeps a shear stress of about 1 GPa, and aged them: it put a vacancy (neutral, and +2) or a proton at each O, or a hydride beside each metal atom, relaxed, undid that and relaxed again, and kept any form that was over 0.04 eV lower with no O–O or metal–metal bond. A wider search can still find lower ones. A sputtered or ALD film isn't made so, and its structure may differ.", "known_errors": "At 34 sites r²SCAN's search was repeated with twice the effort and another seed. Of their 50 lowest barriers, 37 stayed within 0.05 eV. The rest moved by a median of 24%, and three several-fold, mostly as the defect began in another form. At the full cutoff and with opposite finite differences, 12 hops' r²SCAN prefactors moved by 0.08 of a decade (root mean square; 20%), but the harmonic approximation itself wasn't tested. Converged again in cells eight times as large, in r²SCAN at the lower cutoff, 61 barriers moved by 0.10 eV (root mean square; 12% of their mean), and most where the defect rearranges the film widely. Nine more had saddles whose filled level lay over r²SCAN's conduction edge or within 0.3 eV of it, and at least four of those ionised. Even with their electrons kept at the defect, the nine fell by 25% on average (17% in HSE06 at those structures), and two by over 75%. At the same structures, 31 r²SCAN barriers differed in VASP by 0.05 eV (root mean square; 6%). Against the RPA at the same structures, 36 barriers of defects with H were on average 12% lower in r²SCAN, and 7 to 8% in HSE06 and DD-PBE0, while HISS's scattered by 12%. For 24 of bare vacancies, the root mean square difference was 5% in HSE06 and DD-PBE0, 10% in r²SCAN and 14% in HISS. ", "lab_check": "We found no measurement of single hops in a film, or of H⁻'s, so only H⁺'s long-range diffusion was tested. For H⁺ in crystalline In₂O₃, HSE06's diffusivity at 450 °C was 6 times the measured one, within our bar of 30 times, but its activation energy was 44% (0.21 eV) too high, which misses our bar of 25%. In amorphous InGaZnO₄, HSE06's diffusivity (a geometric mean of eight cells) was off from four measured ones by a factor of 12 (from the logarithms' root mean square), within the bar of 30, being about 12 times too low at 100 °C and 19 times too high at 400. Its activation energy was 54% (0.44 eV) over the slope through those four, which misses the bar of 25%, and the other methods' were 46 to 68% over. The search was widened after the first comparison, in which HSE06 had a factor of 14 and 61%. The four are from one study, by way of a later paper's figure, of films rich in H whose ratio we took to be 1:1:1, and don't lie on one line: deuterium's slope up to 200 °C is 0.89 eV, and H's from 300 °C is 1.29. In crystalline ZnO, where we set no bar as measured slopes disagree, HSE06's diffusivity at 300 °C was about 85 times two measured ones, which traps may lower. Models of films' anneals and transistors' drift that were built on like calculations have missed their tests against measurements.", "cell": {"atoms": "In28 Ga28 Zn14 O98", "side_Å": 13.07, "film's_density_g/cm³": 5.88}, "site": "cell 4, site 126, an O that was chosen at random, apart from its cell's others", "charges": [{"charge": "+1", "start": {"hydrogen_is": "a hydroxyl", "hydrogen": [{"nearest_O_Å": 0.979, "next_O_Å": 2.12, "between_those_O_Å": 3.08, "nearest_O's_metals": "Ga at 2.02 Å (5 O), Zn at 2.07 Å (4 O), In at 2.48 Å (6 O)", "Bader_charge_e": 0.59}]}, "search": "16 relaxations at neighbouring places, 28 NEBs and 31 saddles", "hops": [{"hop": "the proton moves to another O", "saddles_on_the_way": 2, "H_moves_Å": [3.5], "film's_change": {"furthest_move": "Zn by 0.72 Å", "move_over_0.5_Å": "1 Zn", "bonds_broken": "1 Zn–O", "bonds_made": "1 Zn–O"}, "saddle": {"its_unstable_mode_moves_most": "H", "hydrogen": [{"nearest_O_Å": 1.201, "next_O_Å": 1.27, "between_those_O_Å": 2.41, "nearest_O's_metals": "In at 2.14 Å (6 O), In at 2.16 Å (6 O), In at 2.32 Å (6 O)", "Bader_charge_e": 0.59}], "atoms_within_3.5_Å_of_the_moving_H_xyz": "H 0.00 0.00 0.00; O -1.06 -0.23 0.52; O 1.26 0.10 -0.06; In 0.35 -0.15 2.13; Ga 1.69 -1.48 -1.03; Zn 1.31 1.99 -0.66; Zn -0.97 -0.32 -2.32; O -0.15 1.59 -1.98; O -0.08 -1.95 -1.71; O 0.72 -2.17 1.24; In -1.16 -2.54 0.27; O 0.35 2.75 0.88; In -3.18 0.14 0.37; O -2.64 0.50 -1.91; Zn -1.89 2.32 -1.52; Ga -1.30 2.77 1.67", "imaginary_wavenumber_cm⁻¹": 1031}, "end": {"hydrogen_is": "a hydroxyl", "hydrogen": [{"nearest_O_Å": 0.971, "next_O_Å": 2.25, "between_those_O_Å": 3.2, "nearest_O's_metals": "In at 2.17 Å (6 O), In at 2.17 Å (6 O), In at 2.43 Å (6 O)", "Bader_charge_e": 0.58}]}, "end_over_the_start_eV": {"r²SCAN": 0.32, "HSE06": 0.35, "DD-PBE0": 0.36, "HISS": 0.4, "HSE06, relaxed": 0.35}, "barrier_eV": {"r²SCAN": 0.71, "HSE06": 0.7, "DD-PBE0": 0.7, "HISS": 0.71, "HSE06, relaxed": 0.7}, "barrier's_range_across_methods": {"eV": 0.02, "percent_of_their_mean": 3}, "zero-point_change_eV": -0.1, "other_saddles_that_slow_it": [{"over_r²SCAN's_highest_eV": {"r²SCAN": -0.03, "HSE06": -0.09, "DD-PBE0": -0.11, "HISS": -0.18}, "imaginary_wavenumber_cm⁻¹": 416, "zero-point_change_eV": 0.0, "prefactor_THz": {"100 °C": 4.5, "250 °C": 4.9, "400 °C": 5.1}}], "rates": {"100 °C": {"prefactor_THz": 120.0, "log10_of_the_rate_per_second": {"r²SCAN": 3.5, "HSE06": 4.3, "DD-PBE0": 4.4, "HISS": 4.4, "HSE06, relaxed": 4.2}, "range_in_decades": 0.9, "H's_rate_over_D's": 1.7}, "250 °C": {"prefactor_THz": 36.0, "log10_of_the_rate_per_second": {"r²SCAN": 6.1, "HSE06": 6.5, "DD-PBE0": 6.6, "HISS": 6.6, "HSE06, relaxed": 6.5}, "range_in_decades": 0.5, "H's_rate_over_D's": 1.7}, "400 °C": {"prefactor_THz": 19.0, "log10_of_the_rate_per_second": {"r²SCAN": 7.5, "HSE06": 7.8, "DD-PBE0": 7.9, "HISS": 7.9, "HSE06, relaxed": 7.8}, "range_in_decades": 0.4, "H's_rate_over_D's": 1.6}}, "notes": ["Its rates, and H's over D's (in r²SCAN), count the other saddle given too, while the barrier and the prefactor beside them are those of r²SCAN's highest alone. A height over it is from single points at both saddles, as the search left them, with spin tested only at a narrow gap. Relaxed HSE06 takes HSE06's."]}, {"hop": "the proton moves to another O", "saddles_on_the_way": 1, "H_moves_Å": [1.44], "film's_change": {"furthest_move": "O by 0.59 Å", "move_over_0.5_Å": "1 O", "bonds_broken": "1 In–O and 1 Ga–O"}, "saddle": {"its_unstable_mode_moves_most": "H", "hydrogen": [{"nearest_O_Å": 1.197, "next_O_Å": 1.3, "between_those_O_Å": 2.45, "nearest_O's_metals": "Zn at 2.01 Å (4 O), Zn at 2.07 Å (4 O), In at 2.17 Å (6 O)", "Bader_charge_e": 0.61}], "atoms_within_3.5_Å_of_the_moving_H_xyz": "H 0.00 0.00 0.00; O -0.06 -0.01 1.20; O -0.44 -0.02 -1.22; In -2.13 -0.23 0.57; Zn 1.39 -1.39 1.73; O 2.64 -0.59 0.39; Zn 0.42 1.69 2.16; Zn -0.86 1.76 -1.98; O -1.54 -2.30 -0.31; Ga -0.55 -1.65 -2.21; In 2.72 1.53 0.38; O -1.93 2.46 -0.44; O 1.11 2.92 0.64; O 0.85 -2.78 -1.77; In 2.62 -1.76 -1.29", "imaginary_wavenumber_cm⁻¹": 1074}, "end": {"hydrogen_is": "a hydroxyl", "hydrogen": [{"nearest_O_Å": 0.982, "next_O_Å": 2.1, "between_those_O_Å": 2.82, "nearest_O's_metals": "Zn at 2.05 Å (5 O), Zn at 2.14 Å (5 O), In at 2.26 Å (6 O)", "Bader_charge_e": 0.59}]}, "end_over_the_start_eV": {"r²SCAN": 0.54, "HSE06": 0.49, "DD-PBE0": 0.48, "HISS": 0.45, "HSE06, relaxed": 0.49}, "barrier_eV": {"r²SCAN": 0.81, "HSE06": 0.78, "DD-PBE0": 0.79, "HISS": 0.81, "HSE06, relaxed": 0.78}, "barrier's_range_across_methods": {"eV": 0.04, "percent_of_their_mean": 5}, "zero-point_change_eV": -0.12, "rates": {"100 °C": {"prefactor_THz": 1000.0, "log10_of_the_rate_per_second": {"r²SCAN": 4.1, "HSE06": 4.5, "DD-PBE0": 4.3, "HISS": 4.0, "HSE06, relaxed": 4.5}, "range_in_decades": 0.5, "H's_rate_over_D's": 5.2}, "250 °C": {"prefactor_THz": 280.0, "log10_of_the_rate_per_second": {"r²SCAN": 6.7, "HSE06": 7.0, "DD-PBE0": 6.8, "HISS": 6.6, "HSE06, relaxed": 7.0}, "range_in_decades": 0.4, "H's_rate_over_D's": 3.2}, "400 °C": {"prefactor_THz": 150.0, "log10_of_the_rate_per_second": {"r²SCAN": 8.1, "HSE06": 8.4, "DD-PBE0": 8.2, "HISS": 8.1, "HSE06, relaxed": 8.4}, "range_in_decades": 0.3, "H's_rate_over_D's": 2.5}}}, {"hop": "the proton moves to another O", "saddles_on_the_way": 1, "H_moves_Å": [2.28], "film's_change": {"furthest_move": "O by 0.66 Å", "move_over_0.5_Å": "1 O"}, "saddle": {"its_unstable_mode_moves_most": "H", "hydrogen": [{"nearest_O_Å": 1.183, "next_O_Å": 1.32, "between_those_O_Å": 2.47, "nearest_O's_metals": "Zn at 2.01 Å (4 O), In at 2.13 Å (4 O), In at 2.23 Å (5 O)", "Bader_charge_e": 0.6}], "atoms_within_3.5_Å_of_the_moving_H_xyz": "H 0.00 0.00 0.00; O 1.04 -0.43 -0.36; O -1.26 0.07 0.40; In 1.04 -1.69 1.36; Ga -1.76 -1.63 -0.21; In 0.44 -0.50 -2.51; O 1.62 2.02 0.79; Zn 2.63 0.79 -0.25; Zn -2.12 1.82 0.34; O -1.27 -1.48 -2.03; O -0.54 -2.78 0.55; O 1.21 1.44 -2.45; O 1.09 -0.38 2.91; O -1.13 3.14 -0.63", "imaginary_wavenumber_cm⁻¹": 948}, "end": {"hydrogen_is": "a hydroxyl", "hydrogen": [{"nearest_O_Å": 0.978, "next_O_Å": 2.05, "between_those_O_Å": 2.67, "nearest_O's_metals": "Zn at 2.10 Å (4 O), In at 2.16 Å (4 O), In at 2.32 Å (5 O)", "Bader_charge_e": 0.59}]}, "end_over_the_start_eV": {"r²SCAN": 0.25, "HSE06": 0.27, "DD-PBE0": 0.26, "HISS": 0.29, "HSE06, relaxed": 0.27}, "barrier_eV": {"r²SCAN": 0.81, "HSE06": 0.83, "DD-PBE0": 0.84, "HISS": 0.89, "HSE06, relaxed": 0.84}, "barrier's_range_across_methods": {"eV": 0.07, "percent_of_their_mean": 9}, "zero-point_change_eV": -0.11, "rates": {"100 °C": {"prefactor_THz": 83.0, "log10_of_the_rate_per_second": {"r²SCAN": 2.9, "HSE06": 2.7, "DD-PBE0": 2.6, "HISS": 1.9, "HSE06, relaxed": 2.6}, "range_in_decades": 1.0, "H's_rate_over_D's": 4.8}, "250 °C": {"prefactor_THz": 23.0, "log10_of_the_rate_per_second": {"r²SCAN": 5.5, "HSE06": 5.3, "DD-PBE0": 5.3, "HISS": 4.8, "HSE06, relaxed": 5.3}, "range_in_decades": 0.7, "H's_rate_over_D's": 3.0}, "400 °C": {"prefactor_THz": 12.0, "log10_of_the_rate_per_second": {"r²SCAN": 7.0, "HSE06": 6.9, "DD-PBE0": 6.8, "HISS": 6.4, "HSE06, relaxed": 6.8}, "range_in_decades": 0.6, "H's_rate_over_D's": 2.4}}}]}, {"charge": "−1", "start": {"hydrogen_is": "H on metal", "hydrogen": [{"nearest_O_Å": 2.754, "its_metals": "In at 1.75 Å (3 O)", "Bader_charge_e": -0.38}]}, "search": "22 relaxations at neighbouring places, 14 NEBs and 21 saddles", "ionising": "It can give electrons to the conduction band, as it becomes a hydroxyl. In r²SCAN the lowest such way found has its top 0.81 eV over the start. That is only an upper bound, and has no rate, since the band lies well over its true edge at this k-point.", "hops": [{"hop": "H moves among the metals", "saddles_on_the_way": 1, "H_moves_Å": [2.28], "film's_change": {"furthest_move": "O by 1.19 Å", "move_over_0.5_Å": "3 O", "bonds_made": "2 In–O"}, "saddle": {"its_unstable_mode_moves_most": "H", "hydrogen": [{"nearest_O_Å": 2.378, "its_metals": "Ga at 1.79 Å (4 O), In at 2.32 Å (4 O)", "Bader_charge_e": -0.5}], "atoms_within_3.5_Å_of_the_moving_H_xyz": "H 0.00 0.00 0.00; Ga 0.16 -1.56 0.87; In -2.28 0.27 -0.33; O -1.66 -1.03 1.36; O 1.50 -2.07 -0.30; O -1.82 -0.90 -2.08; O 0.89 -1.10 2.55; In 2.92 -0.62 -0.67; O -2.13 2.12 -1.28; O -0.01 1.35 -3.06; In -1.12 0.13 3.15; O 3.04 0.47 1.37; O 2.78 1.18 -1.64; Ga 1.99 0.42 2.85", "imaginary_wavenumber_cm⁻¹": 101}, "end": {"hydrogen_is": "H on metal", "hydrogen": [{"nearest_O_Å": 2.417, "its_metals": "Ga at 1.76 Å (4 O), In at 2.07 Å (5 O)", "Bader_charge_e": -0.48}]}, "end_over_the_start_eV": {"r²SCAN": 0.41, "HSE06": 0.52, "DD-PBE0": 0.57, "HISS": 0.75, "HSE06, relaxed": 0.52}, "barrier_eV": {"r²SCAN": 0.57, "HSE06": 0.7, "DD-PBE0": 0.74, "HISS": 0.92, "HSE06, relaxed": 0.69}, "barrier's_range_across_methods": {"eV": 0.35, "percent_of_their_mean": 48}, "zero-point_change_eV": -0.05, "rates": {"100 °C": {"prefactor_THz": 3.5, "log10_of_the_rate_per_second": {"r²SCAN": 4.8, "HSE06": 3.1, "DD-PBE0": 2.5, "HISS": 0.1, "HSE06, relaxed": 3.2}, "range_in_decades": 4.7, "H's_rate_over_D's": 1.2}, "250 °C": {"prefactor_THz": 2.4, "log10_of_the_rate_per_second": {"r²SCAN": 6.9, "HSE06": 5.7, "DD-PBE0": 5.2, "HISS": 3.5, "HSE06, relaxed": 5.7}, "range_in_decades": 3.3, "H's_rate_over_D's": 1.1}, "400 °C": {"prefactor_THz": 2.0, "log10_of_the_rate_per_second": {"r²SCAN": 8.0, "HSE06": 7.1, "DD-PBE0": 6.7, "HISS": 5.4, "HSE06, relaxed": 7.1}, "range_in_decades": 2.6, "H's_rate_over_D's": 1.1}}}, {"hop": "from H on metal to a hydroxyl", "saddles_on_the_way": 1, "H_moves_Å": [3.84], "film's_change": {"furthest_move": "In by 0.35 Å", "bonds_made": "1 Ga–O"}, "saddle": {"its_unstable_mode_moves_most": "H", "hydrogen": [{"nearest_O_Å": 1.532, "its_metals": "In at 1.78 Å (4 O)", "Bader_charge_e": -0.06}], "atoms_within_3.5_Å_of_the_moving_H_xyz": "H 0.00 0.00 0.00; O -0.96 0.08 -1.19; In -0.68 -1.47 0.75; O 1.68 -0.31 -2.08; In 0.66 2.52 0.67; O -1.26 2.10 1.27; In -2.32 1.57 -0.54; O -0.07 -2.68 -1.01; In 0.11 1.06 -2.67; O 2.29 2.10 -0.61; O -0.64 2.73 -1.56; Ga 0.97 -1.99 -2.41; Ga 3.09 0.59 -1.31; O -2.61 -1.73 1.45", "imaginary_wavenumber_cm⁻¹": 1255}, "end": {"hydrogen_is": "a hydroxyl", "hydrogen": [{"nearest_O_Å": 0.984, "next_O_Å": 1.88, "between_those_O_Å": 2.83, "nearest_O's_metals": "In at 2.18 Å (5 O), In at 2.20 Å (6 O), In at 2.45 Å (4 O)", "Bader_charge_e": 0.61}], "trapped_electrons": {"of_the_highest_filled_level": "In with 4 O has 38% (and gains 0.85 e)"}}, "end_over_the_start_eV": {"r²SCAN": -0.35, "HSE06": -0.31, "DD-PBE0": -0.25, "HISS": -0.05, "HSE06, relaxed": -0.33}, "barrier_eV": {"r²SCAN": 1.45, "HSE06": 1.58, "DD-PBE0": 1.64, "HISS": 1.86, "HSE06, relaxed": 1.58}, "barrier's_range_across_methods": {"eV": 0.41, "percent_of_their_mean": 25}, "zero-point_change_eV": -0.07, "rates": {"100 °C": {"prefactor_THz": 510.0, "log10_of_the_rate_per_second": {"HSE06": -6.6, "DD-PBE0": -7.4, "HISS": -10.4, "HSE06, relaxed": -6.6}, "range_in_decades": 3.8, "H's_rate_over_D's": 3.3}, "250 °C": {"prefactor_THz": 190.0, "log10_of_the_rate_per_second": {"HSE06": -0.9, "DD-PBE0": -1.5, "HISS": -3.6, "HSE06, relaxed": -0.9}, "range_in_decades": 2.7, "H's_rate_over_D's": 2.0}, "400 °C": {"prefactor_THz": 130.0, "log10_of_the_rate_per_second": {"HSE06": 2.3, "DD-PBE0": 1.8, "HISS": 0.2, "HSE06, relaxed": 2.3}, "range_in_decades": 2.1, "H's_rate_over_D's": 1.7}}, "notes": ["At the saddle, in r²SCAN, the highest filled level lies over the conduction edge or within 0.3 eV of it, so in a larger cell the band may take its electrons.", "At the end, in r²SCAN and HSE06, the highest filled level lies over the conduction edge or within 0.3 eV of it, so in a larger cell the band may take its electrons."]}]}], "note_on_the_runs": "A run of rough relaxations has up to four, with the time of all and the steps of the longest.", "run_times": ["rough r²SCAN relaxations of a search, in our DFT code, 10 runs (169 atoms): 108 to 540 s each on 8 vCPUs (AMD EPYC, Intel Xeon).", "rough r²SCAN bands, with their saddles and descents, in our DFT code, 42 runs (169 atoms): 200 to 2,200 s each on 8 vCPUs (AMD EPYC, Intel Xeon).", "r²SCAN saddle search and single point, in our DFT code, 6 runs (169 atoms): 275 to 442 s each on 8 vCPUs (AMD EPYC).", "single points in HSE06, DD-PBE0, HISS, with the search for lower states, in our DFT code, 10 runs (169 atoms): 38 to 126 s each on one H200.", "HSE06 saddle search and single point, in our DFT code, 5 runs (169 atoms): 28 to 38 s each on one H200.", "r²SCAN relaxation and single point, in our DFT code, 5 runs (169 atoms): 234 to 463 s each on 8 vCPUs (AMD EPYC).", "HSE06 relaxation and single point, in our DFT code, 3 runs (169 atoms): 25 to 31 s each on one H200.", "the whole cell's rough r²SCAN force constants, by finite differences, in our DFT code, 7 runs (169 atoms): 171 to 210 s each on one H200.", "HSE06 relaxation and single point, in our DFT code, 2 runs (169 atoms): 23 to 27 s each on one H100.", "the whole cell's rough r²SCAN force constants, by finite differences, in our DFT code (169 atoms): 203 s on one H100.", "single points in r²SCAN, HSE06, DD-PBE0, HISS, with the search for lower states, in our DFT code, 2 runs (169 atoms): 45 to 47 s each on one H100."]}